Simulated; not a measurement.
{"formula": "NiIn2S4", "space_group": "Imma", "property": "refractive index and optical absorption", "method": {"name": "r²SCAN by independent particles, moved to HSE06's gap, without excitons, local fields, phonons or spin–orbit coupling", "program": "dft", "known_error": "We have no test on magnets, and in our tests on 54 other crystals with direct gaps over 1.2 eV, it missed the refractive index measured below the gap by 3% on average."}, "notes": ["In a magnet one shift for all transitions is crude, and those within an ion's own shell, which colour many such crystals, are missing.", "Spin–orbit coupling, which is left out, may change the gap and this spectrum.", "HSE06 can open a false gap in a magnetic chalcogenide, pnictide or intermetallic compound of V, Cr, Fe, Co or Ni that is really a metal, or make a real gap far too wide: in one of our tests three times the measured one.", "The onsets share the error of HSE06's gap. In our tests on 44 magnetic insulators of 3d metals, HSE06 missed the measured gap, mostly an edge of absorption, by 0.7 eV on average, and was usually too wide.", "The remaining notes are on the crystal's structure and ground state.", "r²SCAN can choose the wrong magnetic order, or give one to a crystal that really has none."], "caution": "Some of these results are doubtful; see the notes after them.", "values": {"refractive_index_at_long_wavelengths": 2.71, "electronic_permittivity": 7.35, "refractive_index_at_589_nm": 3.14, "refractive_index_at_589_nm_by_polarisation": {"along a": 3.01, "along b": 3.23, "along c": 3.18}, "birefringence_at_long_wavelengths": 0.075, "birefringence_at_589_nm": 0.218, "abbe_number": null, "onset_of_direct_absorption_at_1_per_μm_eV": 2.16, "onset_above_band_gap_eV": 0.24, "onset_of_direct_absorption_at_10_per_μm_eV": 2.52, "direct_absorption_at_589_nm_per_μm": 0.38, "efficiency_of_an_ideal_solar_cell_0.5_μm_thick_by_direct_absorption_percent": 17.3}, "structure": {"cell": {"a": 7.426, "b": 7.523, "c": 10.489}, "sites": [["Ni", "4c", 0.25, 0.25, 0.25], ["In", "4a", 0, 0, 0], ["In", "4e", 0, 0.25, 0.6332], ["S", "8h", 0, 0.0349, 0.2458], ["S", "8i", 0.2407, 0.25, 0.018]], "relaxed_in": "r²SCAN", "starting_structure": "a calculated one from the Materials Project"}, "ground_state": {"method": "r²SCAN", "program": "dft", "energy_above_hull_meV_per_atom": 0, "magnetic_order": "antiferromagnetic"}, "notes_on_the_results": {"notes": ["Every transition is moved up by 0.68 eV, which makes the least direct gap 1.92 eV, as in HSE06. That is also its band gap.", "The transition across r²SCAN's least direct gap is forbidden or nearly so: its Kane energy 2|p|²/m is under 0.01 eV. The first transition at that point whose mean Kane energy is 1 eV or more lies 0.73 eV higher.", "Some polarisation reaches 1 per μm at 2.10 eV, and at 2.35 eV all of them do, a spread of 0.25 eV. By axis, it is first reached at 2.35 eV along a, 2.10 eV along b and 2.21 eV along c.", "Up to 9 eV, the mean ε₂, smoothed, has peaks of 4.4 at 2.7 eV, 6.0 at 3.4 eV and 8.8 at 6.7 eV.", "Light of 589 nm lies above the direct gap, so the index there is the real part of a complex one, which we haven't tested and which can change fast with the wavelength. The mean index rises by 0.4297 from 656 to 486 nm, for an Abbe number of 5.0, which doesn't count, since the crystal absorbs at or near those wavelengths.", "Sunlight (AM1.5G) offers 16.4 mA/cm² above the band gap of 1.92 eV, of which a film 500 nm thick on a mirror, with no reflection at its front, absorbs 11.6. With only the radiative loss of a perfect absorber with that gap, a film's efficiency would be 17.3%.", "The remaining notes are on the crystal's structure and ground state.", "Without a U, the gap in r²SCAN of a compound with moments on an open d shell can be several times too narrow."]}, "run_times": {"this_property": ["HSE06 single point with band energies (28 atoms, 18 k-points, bands at 6 k-points, spin-polarised): 76 s on 32 vCPUs (AMD EPYC).", "r²SCAN single point with independent-particle optics, 2 runs (28 atoms, 72 k-points, spin-polarised): 37 s (1 k-point for the optics, 60 empty bands) and 22 min (131 empty bands) on 16 vCPUs (AMD EPYC).", "Together these used 6.7 vCPU-hours."]}}